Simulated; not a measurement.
{"formula": "NaBaCrH6", "space_group": "F-43m", "property": "electric field gradients and quadrupole couplings", "method": {"name": "r²SCAN", "program": "dft", "known_error": "In our tests on 74 crystals, none a known magnet or with a U, 83 quadrupole couplings lay typically 10% from the measured ones, but small ones can be far off, and in four salts with nearly degenerate d orbitals Fe's Mössbauer splittings were mostly 1.6 to 3 times too large."}, "notes": ["The gradients are for atoms at rest. Vzz is the tensor's principal value of largest size. A coupling is the size of eQVzz/h, for the isotope's tabulated quadrupole moment Q (Stone, IAEA, INDC(NDS)-0833, 2021).", "The gradients are those of the magnetic state, whose order, uneven filling of the orbitals or slight distortion can give a site a gradient or an asymmetry that the structure's symmetry forbids. Where it makes a site's atoms differ, the largest is given. An NQR line leaves out the hyperfine field of that order, which would split it.", "Our tests had no ²H.", "The remaining notes are on the crystal's structure and ground state.", "r²SCAN can choose the wrong magnetic order, or give one to a crystal that really has none."], "caution": "The crystal's structure or ground state is in some doubt; see the notes after the results.", "structure": {"cell": {"a": 7.803}, "sites": [["Na", "4a", 0, 0, 0], ["Ba", "4b", 0.5, 0.5, 0.5], ["Cr", "4c", 0.25, 0.25, 0.25], ["H", "24g", 0.0292, 0.25, 0.25]], "relaxed_in": "r²SCAN", "starting_structure": "a calculated one, made by putting other elements into a structure from the Materials Project or the Crystallography Open Database and relaxing it with the learned potential PET-OMat"}, "values": {"sites": {"Na": {"Vzz_1e21_V_per_m2": 0.0}, "Ba": {"Vzz_1e21_V_per_m2": 0.024, "asymmetry": 0.0, "isotope": "137Ba", "quadrupole_coupling_size_MHz": 0.137, "highest_NQR_line_MHz": 0.068}, "Cr": {"Vzz_1e21_V_per_m2": 0.0}, "H": {"Vzz_1e21_V_per_m2": 0.6, "asymmetry": 0.36, "Vzz_axis": "along ⟨100⟩ (towards a neighbouring Cr)", "isotope": "2H", "quadrupole_coupling_size_MHz": 0.041, "highest_NQR_line_MHz": 0.035}}}, "ground_state": {"method": "r²SCAN", "program": "dft", "energy_above_hull_meV_per_atom": 0, "magnetic_order": "antiferromagnetic"}, "notes_on_the_results": {"notes": ["The remaining notes are on the crystal's structure and ground state.", "Without a U, the gap in r²SCAN of a compound with moments on an open d shell can be several times too narrow."]}, "run_times": {"this_property": ["r²SCAN single point with electric field gradients (18 atoms, 216 k-points, spin-polarised): 24 s on 16 vCPUs (Intel Xeon)."]}}